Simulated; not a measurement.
{"series": "A molecule breaks one of a surface atom's bonds (the etchant: HF; the proton's relay: none; the surface: amorphous Si₂N₂O with 1.7 NH₂, 3.4 OH and 3.4 NH per nm²; the site: 1; the atom's end groups: F; the atom's bonds to the solid: 3; the kind of bond: one to the solid)", "what_changes": "the bond", "about": "These values are gathered from the members' own records, and the series may have further members that aren't given here. A pair of members is compared in the methods that have both. The methods disagree on it if two put it in opposite orders, each by more than any stated margin, and it's otherwise too close to tell if one is within that margin. Signs are counted likewise. A percentage is null where the mean size is within the margin. Agreement between methods doesn't show that they're right.", "quantities": [{"quantity": "the barrier from the lowest earlier minimum on the surface to the saddle, in eV", "methods_and_checks": ["Plane-wave PAW DFT on slabs in VASP 6.6.1, with no zero-point terms. A learned potential proposed the structures, r²SCAN+rVV10 converged them, and any other method is a single point on those. Where 17 saddles from the same search were set against experiments, mostly for small molecules on silicon and metals, r²SCAN+rVV10's energy from the gas was off by 0.38 eV on average (70% of their mean size), and too low in 16. Against seven measured activation energies of eliminations from silanes, halodisilanes and germanes in the gas, r²SCAN+rVV10 with zero-point terms was off by 0.18 eV on average (8%), and missed our mark on the changes between like reactions (0.28 eV off, or about 100% of their mean size). On those molecules ωB97M-V (7%) and CCSD(T) (5%) met our marks. The highest step of one atom's removal didn't predict the measured activation energies of eight whole etches of Si and SiO₂, and missed our mark. Three of those, all by halogens or their atoms, had a stage for which no path to a stable product was found, and the other five were off by 0.8 eV on average (about 80%). These checks, and any counts of repeated searches, are from calculations in our DFT code, another code. The quickest 26 of 28 steps that were searched afresh in both codes had the same sort of outcome, though in one a search found only a part of the path. Their r²SCAN+rVV10 barriers and other energies differed by a mean 0.018 eV (under 2%), and by at most 0.05 eV but for two reaction energies (0.13 and 0.28 eV), whose searches probably found different products. The other 2 weren't compared. RPBE has no dispersion term, so can put a state that dispersion binds, as it does a large adsorbed molecule, far too high. The methods' agreement is therefore also counted without it."], "members": [{"member": "to *NH (a back bond)", "note": "Its own record lists a doubt.", "r²SCAN+rVV10": 1.27, "HSE06-D3(BJ)": 1.31, "rev-vdW-DF2": 1.2, "RPBE": 1.24}, {"member": "to *O (a back bond)", "note": "Its own record lists a doubt.", "r²SCAN+rVV10": 1.84, "HSE06-D3(BJ)": 1.95, "rev-vdW-DF2": 1.79, "RPBE": 1.94}], "agreement": {"margin": 0.03, "all methods but RPBE": {"on_each_member's_sign": {"agree": 2, "disagree": 0}, "on_each_pair's_order": {"agree": 1, "disagree": 0}}, "all methods": {"on_each_member's_sign": {"agree": 2, "disagree": 0}, "on_each_pair's_order": {"agree": 1, "disagree": 0}}, "HSE06-D3(BJ) against r²SCAN+rVV10": {"on_each_member's_sign": {"agree": 2, "disagree": 0}, "on_each_pair's_order": {"agree": 1, "disagree": 0}, "mean_difference": 0.075, "mean_absolute_difference_as_percent_of_the_mean_size": 4.8, "mean_absolute_difference_in_changes_between_members_as_percent_of_their_mean_size": 12.3}, "rev-vdW-DF2 against r²SCAN+rVV10": {"on_each_member's_sign": {"agree": 2, "disagree": 0}, "on_each_pair's_order": {"agree": 1, "disagree": 0}, "mean_difference": -0.06, "mean_absolute_difference_as_percent_of_the_mean_size": 3.9, "mean_absolute_difference_in_changes_between_members_as_percent_of_their_mean_size": 3.5}, "RPBE against r²SCAN+rVV10": {"on_each_member's_sign": {"agree": 2, "disagree": 0}, "on_each_pair's_order": {"agree": 1, "disagree": 0}, "mean_difference": 0.035, "mean_absolute_difference_as_percent_of_the_mean_size": 4.2, "mean_absolute_difference_in_changes_between_members_as_percent_of_their_mean_size": 22.8}}}, {"quantity": "the largest rise on the whole way from the reactants to the products, any desorption included, in eV", "methods_and_checks": ["Plane-wave PAW DFT on slabs in VASP 6.6.1, with no zero-point terms. A learned potential proposed the structures, r²SCAN+rVV10 converged them, and any other method is a single point on those. Where 17 saddles from the same search were set against experiments, mostly for small molecules on silicon and metals, r²SCAN+rVV10's energy from the gas was off by 0.38 eV on average (70% of their mean size), and too low in 16. Against seven measured activation energies of eliminations from silanes, halodisilanes and germanes in the gas, r²SCAN+rVV10 with zero-point terms was off by 0.18 eV on average (8%), and missed our mark on the changes between like reactions (0.28 eV off, or about 100% of their mean size). On those molecules ωB97M-V (7%) and CCSD(T) (5%) met our marks. The highest step of one atom's removal didn't predict the measured activation energies of eight whole etches of Si and SiO₂, and missed our mark. Three of those, all by halogens or their atoms, had a stage for which no path to a stable product was found, and the other five were off by 0.8 eV on average (about 80%). These checks, and any counts of repeated searches, are from calculations in our DFT code, another code. The quickest 26 of 28 steps that were searched afresh in both codes had the same sort of outcome, though in one a search found only a part of the path. Their r²SCAN+rVV10 barriers and other energies differed by a mean 0.018 eV (under 2%), and by at most 0.05 eV but for two reaction energies (0.13 and 0.28 eV), whose searches probably found different products. The other 2 weren't compared. RPBE has no dispersion term, so can put a state that dispersion binds, as it does a large adsorbed molecule, far too high. The methods' agreement is therefore also counted without it."], "members": [{"member": "to *NH (a back bond)", "note": "Its own record lists a doubt.", "r²SCAN+rVV10": 1.27, "HSE06-D3(BJ)": 1.31, "rev-vdW-DF2": 1.2, "RPBE": 1.24}, {"member": "to *O (a back bond)", "note": "Its own record lists a doubt.", "r²SCAN+rVV10": 1.84, "HSE06-D3(BJ)": 1.95, "rev-vdW-DF2": 1.79, "RPBE": 1.94}], "agreement": {"margin": 0.03, "all methods but RPBE": {"on_each_member's_sign": {"agree": 2, "disagree": 0}, "on_each_pair's_order": {"agree": 1, "disagree": 0}}, "all methods": {"on_each_member's_sign": {"agree": 2, "disagree": 0}, "on_each_pair's_order": {"agree": 1, "disagree": 0}}, "HSE06-D3(BJ) against r²SCAN+rVV10": {"on_each_member's_sign": {"agree": 2, "disagree": 0}, "on_each_pair's_order": {"agree": 1, "disagree": 0}, "mean_difference": 0.075, "mean_absolute_difference_as_percent_of_the_mean_size": 4.8, "mean_absolute_difference_in_changes_between_members_as_percent_of_their_mean_size": 12.3}, "rev-vdW-DF2 against r²SCAN+rVV10": {"on_each_member's_sign": {"agree": 2, "disagree": 0}, "on_each_pair's_order": {"agree": 1, "disagree": 0}, "mean_difference": -0.06, "mean_absolute_difference_as_percent_of_the_mean_size": 3.9, "mean_absolute_difference_in_changes_between_members_as_percent_of_their_mean_size": 3.5}, "RPBE against r²SCAN+rVV10": {"on_each_member's_sign": {"agree": 2, "disagree": 0}, "on_each_pair's_order": {"agree": 1, "disagree": 0}, "mean_difference": 0.035, "mean_absolute_difference_as_percent_of_the_mean_size": 4.2, "mean_absolute_difference_in_changes_between_members_as_percent_of_their_mean_size": 22.8}}}, {"quantity": "the saddle's energy from the gas, in eV", "methods_and_checks": ["Plane-wave PAW DFT on slabs in VASP 6.6.1, with no zero-point terms. A learned potential proposed the structures, r²SCAN+rVV10 converged them, and any other method is a single point on those. Where 17 saddles from the same search were set against experiments, mostly for small molecules on silicon and metals, r²SCAN+rVV10's energy from the gas was off by 0.38 eV on average (70% of their mean size), and too low in 16. Against seven measured activation energies of eliminations from silanes, halodisilanes and germanes in the gas, r²SCAN+rVV10 with zero-point terms was off by 0.18 eV on average (8%), and missed our mark on the changes between like reactions (0.28 eV off, or about 100% of their mean size). On those molecules ωB97M-V (7%) and CCSD(T) (5%) met our marks. The highest step of one atom's removal didn't predict the measured activation energies of eight whole etches of Si and SiO₂, and missed our mark. Three of those, all by halogens or their atoms, had a stage for which no path to a stable product was found, and the other five were off by 0.8 eV on average (about 80%). These checks, and any counts of repeated searches, are from calculations in our DFT code, another code. The quickest 26 of 28 steps that were searched afresh in both codes had the same sort of outcome, though in one a search found only a part of the path. Their r²SCAN+rVV10 barriers and other energies differed by a mean 0.018 eV (under 2%), and by at most 0.05 eV but for two reaction energies (0.13 and 0.28 eV), whose searches probably found different products. The other 2 weren't compared. RPBE has no dispersion term, so can put a state that dispersion binds, as it does a large adsorbed molecule, far too high. The methods' agreement is therefore also counted without it."], "members": [{"member": "to *NH (a back bond)", "note": "Its own record lists a doubt.", "r²SCAN+rVV10": 0.28, "HSE06-D3(BJ)": 0.41, "rev-vdW-DF2": 0.27, "RPBE": 0.67}, {"member": "to *O (a back bond)", "note": "Its own record lists a doubt.", "r²SCAN+rVV10": 0.85, "HSE06-D3(BJ)": 1.04, "rev-vdW-DF2": 0.86, "RPBE": 1.37}], "agreement": {"margin": 0.03, "all methods but RPBE": {"on_each_member's_sign": {"agree": 2, "disagree": 0}, "on_each_pair's_order": {"agree": 1, "disagree": 0}}, "all methods": {"on_each_member's_sign": {"agree": 2, "disagree": 0}, "on_each_pair's_order": {"agree": 1, "disagree": 0}}, "HSE06-D3(BJ) against r²SCAN+rVV10": {"on_each_member's_sign": {"agree": 2, "disagree": 0}, "on_each_pair's_order": {"agree": 1, "disagree": 0}, "mean_difference": 0.16, "mean_absolute_difference_as_percent_of_the_mean_size": 28.3, "mean_absolute_difference_in_changes_between_members_as_percent_of_their_mean_size": 10.5}, "rev-vdW-DF2 against r²SCAN+rVV10": {"on_each_member's_sign": {"agree": 2, "disagree": 0}, "on_each_pair's_order": {"agree": 1, "disagree": 0}, "mean_difference": 0.0, "mean_absolute_difference_as_percent_of_the_mean_size": 1.8, "mean_absolute_difference_in_changes_between_members_as_percent_of_their_mean_size": 3.5}, "RPBE against r²SCAN+rVV10": {"on_each_member's_sign": {"agree": 2, "disagree": 0}, "on_each_pair's_order": {"agree": 1, "disagree": 0}, "mean_difference": 0.455, "mean_absolute_difference_as_percent_of_the_mean_size": 80.5, "mean_absolute_difference_in_changes_between_members_as_percent_of_their_mean_size": 22.8}}}, {"quantity": "the adsorption energy, in eV", "methods_and_checks": ["Plane-wave PAW DFT on slabs in VASP 6.6.1, with no zero-point terms. A learned potential proposed the structures, r²SCAN+rVV10 converged them, and any other method is a single point on those. Where 17 saddles from the same search were set against experiments, mostly for small molecules on silicon and metals, r²SCAN+rVV10's energy from the gas was off by 0.38 eV on average (70% of their mean size), and too low in 16. Against seven measured activation energies of eliminations from silanes, halodisilanes and germanes in the gas, r²SCAN+rVV10 with zero-point terms was off by 0.18 eV on average (8%), and missed our mark on the changes between like reactions (0.28 eV off, or about 100% of their mean size). On those molecules ωB97M-V (7%) and CCSD(T) (5%) met our marks. The highest step of one atom's removal didn't predict the measured activation energies of eight whole etches of Si and SiO₂, and missed our mark. Three of those, all by halogens or their atoms, had a stage for which no path to a stable product was found, and the other five were off by 0.8 eV on average (about 80%). These checks, and any counts of repeated searches, are from calculations in our DFT code, another code. The quickest 26 of 28 steps that were searched afresh in both codes had the same sort of outcome, though in one a search found only a part of the path. Their r²SCAN+rVV10 barriers and other energies differed by a mean 0.018 eV (under 2%), and by at most 0.05 eV but for two reaction energies (0.13 and 0.28 eV), whose searches probably found different products. The other 2 weren't compared. RPBE has no dispersion term, so can put a state that dispersion binds, as it does a large adsorbed molecule, far too high. The methods' agreement is therefore also counted without it."], "members": [{"member": "to *NH (a back bond)", "note": "Its own record lists a doubt.", "r²SCAN+rVV10": -0.99, "HSE06-D3(BJ)": -0.91, "rev-vdW-DF2": -0.93, "RPBE": -0.57}, {"member": "to *O (a back bond)", "note": "Its own record lists a doubt.", "r²SCAN+rVV10": -0.99, "HSE06-D3(BJ)": -0.91, "rev-vdW-DF2": -0.93, "RPBE": -0.57}], "agreement": {"margin": 0.03, "all methods but RPBE": {"on_each_member's_sign": {"agree": 2, "disagree": 0}, "on_each_pair's_order": {"agree": 0, "disagree": 0, "too_close_to_tell": 1}}, "all methods": {"on_each_member's_sign": {"agree": 2, "disagree": 0}, "on_each_pair's_order": {"agree": 0, "disagree": 0, "too_close_to_tell": 1}}, "HSE06-D3(BJ) against r²SCAN+rVV10": {"on_each_member's_sign": {"agree": 2, "disagree": 0}, "on_each_pair's_order": {"agree": 0, "disagree": 0, "too_close_to_tell": 1}, "mean_difference": 0.08, "mean_absolute_difference_as_percent_of_the_mean_size": 8.1, "mean_absolute_difference_in_changes_between_members_as_percent_of_their_mean_size": null}, "rev-vdW-DF2 against r²SCAN+rVV10": {"on_each_member's_sign": {"agree": 2, "disagree": 0}, "on_each_pair's_order": {"agree": 0, "disagree": 0, "too_close_to_tell": 1}, "mean_difference": 0.06, "mean_absolute_difference_as_percent_of_the_mean_size": 6.1, "mean_absolute_difference_in_changes_between_members_as_percent_of_their_mean_size": null}, "RPBE against r²SCAN+rVV10": {"on_each_member's_sign": {"agree": 2, "disagree": 0}, "on_each_pair's_order": {"agree": 0, "disagree": 0, "too_close_to_tell": 1}, "mean_difference": 0.42, "mean_absolute_difference_as_percent_of_the_mean_size": 42.4, "mean_absolute_difference_in_changes_between_members_as_percent_of_their_mean_size": null}}}, {"quantity": "the reaction energy, in eV", "methods_and_checks": ["Plane-wave PAW DFT on slabs in VASP 6.6.1, with no zero-point terms. A learned potential proposed the structures, r²SCAN+rVV10 converged them, and any other method is a single point on those. Where 17 saddles from the same search were set against experiments, mostly for small molecules on silicon and metals, r²SCAN+rVV10's energy from the gas was off by 0.38 eV on average (70% of their mean size), and too low in 16. Against seven measured activation energies of eliminations from silanes, halodisilanes and germanes in the gas, r²SCAN+rVV10 with zero-point terms was off by 0.18 eV on average (8%), and missed our mark on the changes between like reactions (0.28 eV off, or about 100% of their mean size). On those molecules ωB97M-V (7%) and CCSD(T) (5%) met our marks. The highest step of one atom's removal didn't predict the measured activation energies of eight whole etches of Si and SiO₂, and missed our mark. Three of those, all by halogens or their atoms, had a stage for which no path to a stable product was found, and the other five were off by 0.8 eV on average (about 80%). These checks, and any counts of repeated searches, are from calculations in our DFT code, another code. The quickest 26 of 28 steps that were searched afresh in both codes had the same sort of outcome, though in one a search found only a part of the path. Their r²SCAN+rVV10 barriers and other energies differed by a mean 0.018 eV (under 2%), and by at most 0.05 eV but for two reaction energies (0.13 and 0.28 eV), whose searches probably found different products. The other 2 weren't compared. RPBE has no dispersion term, so can put a state that dispersion binds, as it does a large adsorbed molecule, far too high. The methods' agreement is therefore also counted without it."], "members": [{"member": "to *NH (a back bond)", "note": "Its own record lists a doubt.", "r²SCAN+rVV10": -1.32, "HSE06-D3(BJ)": -1.12, "rev-vdW-DF2": -1.11, "RPBE": -0.69}, {"member": "to *O (a back bond)", "note": "Its own record lists a doubt. It's to the lowest product found. The path's own is -0.76 eV in r²SCAN+rVV10.", "r²SCAN+rVV10": -0.85, "HSE06-D3(BJ)": -0.71, "rev-vdW-DF2": -0.74, "RPBE": -0.55}], "agreement": {"margin": 0.03, "all methods but RPBE": {"on_each_member's_sign": {"agree": 2, "disagree": 0}, "on_each_pair's_order": {"agree": 1, "disagree": 0}}, "all methods": {"on_each_member's_sign": {"agree": 2, "disagree": 0}, "on_each_pair's_order": {"agree": 1, "disagree": 0}}, "HSE06-D3(BJ) against r²SCAN+rVV10": {"on_each_member's_sign": {"agree": 2, "disagree": 0}, "on_each_pair's_order": {"agree": 1, "disagree": 0}, "mean_difference": 0.17, "mean_absolute_difference_as_percent_of_the_mean_size": 15.7, "mean_absolute_difference_in_changes_between_members_as_percent_of_their_mean_size": 12.8}, "rev-vdW-DF2 against r²SCAN+rVV10": {"on_each_member's_sign": {"agree": 2, "disagree": 0}, "on_each_pair's_order": {"agree": 1, "disagree": 0}, "mean_difference": 0.16, "mean_absolute_difference_as_percent_of_the_mean_size": 14.7, "mean_absolute_difference_in_changes_between_members_as_percent_of_their_mean_size": 21.3}, "RPBE against r²SCAN+rVV10": {"on_each_member's_sign": {"agree": 2, "disagree": 0}, "on_each_pair's_order": {"agree": 1, "disagree": 0}, "mean_difference": 0.465, "mean_absolute_difference_as_percent_of_the_mean_size": 42.9, "mean_absolute_difference_in_changes_between_members_as_percent_of_their_mean_size": 70.2}}}]}